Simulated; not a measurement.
{"formula": "Y6RhSe3S2", "space_group": "C2/m", "property": "relaxed structure and formation energy", "method": {"name": "r²SCAN", "program": "dft", "known_error": "On compounds other than oxides and halides in our tests, it missed measured formation enthalpies by 0.06 eV per atom and volumes by 1.6% on average. Its competing phases and elements may have used any of our builds. Put on one zero, their energies agreed within 0.13 meV per atom in nine of ten, but about one magnetic run in fifty ended in another state."}, "notes": ["A learned potential took the relaxation's first steps, and DFT finished it. No distortion of lower symmetry was looked for, except any that an order of spins or orbitals brings, so the crystal may be unstable against one.", "The hull is built from a list of measured and predicted phases of these elements, in the same method. Most of those were relaxed by a learned potential and then loosely by DFT, which in a few left the potential's cell as it was.", "In our tests the cohesive energies of 22 transition metals missed by 0.4 eV per atom on average, and a compound carries its elements' errors in proportion.", "The states at the Fermi level are averaged over about 0.1 eV.", "A label such as Y1 counts that element's sites, in the structure's order.", "The formation energy is relative to hcp Y (ferromagnetic in r²SCAN, unlike the real metal; the moments lower that metal by about 40 meV per Y atom), fcc Rh, trigonal Se and orthorhombic S₈.", "Our list of phases has no other structure of this formula, so none was compared."], "values": {"formation_energy_eV_per_atom": -1.917, "energy_above_hull_meV_per_atom": 9, "cohesive_energy_eV_per_atom": 5.55, "band_gap_eV": 0.0, "states_at_fermi_level_per_eV_per_atom": 0.4, "unenhanced_sommerfeld_coefficient_mJ_per_K2_per_mol_of_atoms": 0.94, "density_g_per_cm3": 5.6, "volume_Å3_per_atom": 23.16, "magnetic_order": "none", "dimensions_of_bonding": 3, "is_polar": false, "nearest_neighbours_Å": {"Y–Rh": 2.72, "Y–S": 2.75, "Y–Se": 2.89}, "neighbours": {"Y1": "1 Rh at 2.79 Å, 2 S at 2.79 Å and 3 Se (1 at 2.89 and 2 at 2.94 Å)", "Y2": "3 S (2 at 2.75 and 1 at 2.77 Å) and 3 Se (2 at 2.89 and 1 at 2.93 Å) [YS₃Se₃ octahedron]", "Y3": "2 Rh at 2.72 Å, 1 S at 2.87 Å and 3 Se (2 at 2.97 and 1 at 2.98 Å)", "Rh": "6 Y (4 at 2.72 and 2 at 2.79 Å) [octahedron, angles 87 to 93°]", "Se1": "6 Y (2 at 2.93 and 4 at 2.97 Å)", "Se2": "6 Y (3 at 2.89, 2 at 2.94 and 1 at 2.98 Å)", "S": "6 Y at 2.75 to 2.87 Å"}, "shortest_distances_of_other_pairs_Å": {"Y–Y": 3.73, "Rh–Rh": 3.96}, "lowest_mixture_of_other_formulas": [{"formula": "Y6RhSe5", "space_group": "C2/m", "share_of_atoms": 0.6, "formation_energy_eV_per_atom": -1.855, "structure_is_from": "Alexandria"}, {"formula": "YS", "space_group": "Fm-3m", "share_of_atoms": 0.333, "formation_energy_eV_per_atom": -2.264, "structure_is_from": "the Materials Project"}, {"formula": "YRh", "space_group": "Pm-3m", "share_of_atoms": 0.067, "formation_energy_eV_per_atom": -0.874, "structure_is_from": "the Materials Project"}], "energy_above_that_mixture_meV_per_atom": 9}, "structure": {"cell": {"a": 17.734, "b": 3.965, "c": 8.14, "beta": 103.81}, "sites": [["Y", "4i", 0.162, 0, 0.092], ["Y", "4i", 0.1698, 0, 0.5712], ["Y", "4i", 0.4974, 0, 0.7696], ["Rh", "2a", 0, 0, 0], ["Se", "2c", 0, 0, 0.5], ["Se", "4i", 0.3299, 0, 0.1701], ["S", "4i", 0.3308, 0, 0.6631]], "relaxed_in": "r²SCAN", "before_relaxation": {"source": "a calculated one from the Alexandria database", "space_group": "C2/m", "cell": {"a": 17.759, "b": 3.977, "c": 8.178, "beta": 103.81}, "sites": [["Y", "4i", 0.1626, 0, 0.0927], ["Y", "4i", 0.1704, 0, 0.5718], ["Y", "4i", 0.4971, 0, 0.7665], ["Rh", "2a", 0, 0, 0], ["Se", "2c", 0, 0, 0.5], ["Se", "4i", 0.3305, 0, 0.1698], ["S", "4i", 0.3314, 0, 0.664]]}}, "notes_on_the_results": {"notes": ["Through its 3 Se and 2 S, Y1 shares edges with 8 Y, and corners with 9 Y (Y–S/Se–Y 84 to 177°). Through its 3 Se and 3 S, Y2 shares edges with 12 Y, and corners with 6 Y (Y–S/Se–Y 177 to 180°). Through its 3 Se and 1 S, Y3 shares edges with 5 Y, and corners with 10 Y (Y–S/Se–Y 84 to 180°). That count leaves out Rh.", "No lower state came from starting with parallel or opposed spins."]}, "run_times": {"relaxation_and_ground_state": ["The learned potential PET-MAD, first guess at the structure, which DFT may not use (12 atoms): 10 s on 4 vCPUs (AMD EPYC).", "r²SCAN single point, 4 runs (12 atoms): from 16 s (135 k-points, light settings) to 35 s (36 k-points, spin-polarised) on 4 vCPUs (AMD EPYC), summing to 87 s.", "r²SCAN single point, 9 runs: from 10 s (12 atoms, 135 k-points, spin-polarised, light settings) to 32 s (24 atoms, 72 k-points, spin-polarised, light settings) on 16 vCPUs (AMD EPYC), summing to 2.5 min.", "r²SCAN relaxation (12 atoms, 160 k-points, 6 steps): 20 s on 16 vCPUs (AMD EPYC).", "r²SCAN single point with band energies (12 atoms, 160 k-points, bands at 225 k-points): 17 s on 16 vCPUs (AMD EPYC).", "Together these used 57 vCPU-minutes."]}}